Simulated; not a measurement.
{"formula": "C14H10Br2Cu2N4", "space_group": "C2/c", "property": "orbital make-up of the electronic states", "method": {"name": "r²SCAN+rVV10, with Löwdin's projections of the states", "program": "our DFT code", "known_error": "In our tests on 61 crystals, our DFT code and VASP agreed within 0.05 eV on a centre and 1 point on a share nine times in ten, but another choice of orbitals often changes a share by 10 to 60% of itself, and typically moves a centre by 0.1 eV, or by 0.3 for an early metal's d and 0.7 for a metal's p."}, "notes": ["Our DFT code projects the states on free atoms' orbitals, made orthogonal by Löwdin's method, and our own script averages over energy, so counts and shares are approximate.", "A shell's centre is the mean energy of the middle 80% of its filled states, over all its element's atoms, and its marks are the means around their 10% and 90% points. Its count includes its share of the bonds, so a formally empty shell has one too.", "What a shell has below the lowest energy that is counted, as in the 2s bands of N, O and F, is left out, so its count can be short.", "Energies are from the valence-band top, and states are counted down to −12 eV. A shell may have gaps between its marks, so its centre is a mean and needn't be a level. Weight in a distant band can pull a mark far out, and the centre too.", "The shares of the highest filled and the lowest empty state are means over any states that are degenerate with them. Those within 0.3 eV can differ, since a flatter band nearby can outweigh that state.", "The rest of the states lies in shells that aren't named, such as most elements' outer s, or in no orbital, as between the atoms. Most metals' empty p shells aren't projected on, so their neighbours' counts and shares take in part of that weight.", "These states are calculated without spin–orbit coupling, which would split Br 4p.", "The remaining notes are on the crystal's structure and ground state.", "r²SCAN binds monovalent Cu in halides too weakly against divalent Cu and the metal, by 0.3 to 0.5 eV for each Cu atom in our tests against measurement. So it makes the real CuCl, CuBr and CuI unstable, and halides with less Cu too stable.", "r²SCAN+rVV10 puts Cu's and Ag's filled d levels too high, so such a compound's gap is typically 0.6 to 1.1 eV too narrow, and can close."], "structure": {"cell": {"a": 10.616, "b": 16.894, "c": 9.164, "beta": 112.8}, "sites": [["Cu", "8f", 0.02, 0.1578, 0.1233], ["C", "8f", 0.0017, 0.0735, 0.8263], ["C", "8f", 0.0206, 0.2098, 0.8331], ["C", "8f", 0.0727, 0.2777, 0.9394], ["C", "8f", 0.1266, 0.3252, 0.1937], ["C", "8f", 0.1272, 0.3452, 0.8986], ["C", "8f", 0.1727, 0.3963, 0.1576], ["C", "8f", 0.1733, 0.4062, 0.0072], ["N", "8f", 0.0194, 0.1408, 0.9076], ["N", "8f", 0.0735, 0.268, 0.0862], ["H", "8f", -0.0045, 0.0185, 0.884], ["H", "8f", 0.1308, 0.3131, 0.3117], ["H", "8f", 0.1349, 0.3496, 0.7846], ["H", "8f", 0.2095, 0.4423, 0.2465], ["H", "8f", 0.2132, 0.4601, 0.9774], ["Br", "8f", 0.1952, 0.1108, 0.3757]], "relaxed_in": "r²SCAN+rVV10", "starting_structure": "a measured one from the Crystallography Open Database"}, "values": {"filled_shells": {"Cu 3d": {"electrons_per_atom": 9.7, "centre_eV": -1.49, "lower_mark_eV": -3.8, "upper_mark_eV": -0.4}, "C 2p": {"electrons_per_atom": 2.4, "centre_eV": -6.28, "lower_mark_eV": -9.5, "upper_mark_eV": -2.9}, "N 2p": {"electrons_per_atom": 3.2, "centre_eV": -5.87, "lower_mark_eV": -9.2, "upper_mark_eV": -2.8}, "H 1s": {"electrons_per_atom": 0.6, "centre_eV": -7.2, "lower_mark_eV": -9.6, "upper_mark_eV": -4.8}, "Br 4p": {"electrons_per_atom": 5.6, "centre_eV": -3.22, "lower_mark_eV": -4.5, "upper_mark_eV": -1.0}}, "shares_within_0.3_eV_of_the_valence_band_top_percent": {"Cu 3d": 66, "N 2p": 12, "C 2p": 8, "Br 4p": 7, "H 1s": 1, "the rest": 6}, "shares_within_0.3_eV_of_the_conduction_band_bottom_percent": {"C 2p": 55, "N 2p": 30, "Cu 3d": 8, "Br 4p": 3, "the rest": 4}, "shares_of_the_highest_filled_state_percent": {"Cu 3d": 68, "N 2p": 14, "Br 4p": 8, "C 2p": 4, "H 1s": 1, "the rest": 5}, "shares_of_the_lowest_empty_state_percent": {"C 2p": 74, "N 2p": 16, "Cu 3d": 4, "Br 4p": 2, "the rest": 4}}, "ground_state": {"method": "r²SCAN+rVV10", "program": "our DFT code", "energy_above_hull_meV_per_atom": 246, "magnetic_order": "none"}, "run_times": {"this_property": ["Our DFT code, r²SCAN+rVV10 single point with density of states (64 atoms, 4×4×4 k-mesh, 7×7×7 k-mesh for the density of states): 3.6 min on 16 vCPUs (AMD EPYC)."]}}